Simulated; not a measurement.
{"formula": "LaNiPdGa", "space_group": "P-3m1", "property": "electric field gradients and quadrupole couplings", "method": {"name": "r²SCAN", "program": "our DFT code", "known_error": "In our tests on 74 crystals, 83 quadrupole couplings of various elements lay typically 10% from the measured ones, and within 25% four times in five, though small ones can be far off."}, "notes": ["The gradients are for atoms at rest. Vzz is the tensor's principal value of largest size. A coupling is the size of eQVzz/h, for the isotope's tabulated quadrupole moment Q (Stone, IAEA, INDC(NDS)-0833, 2021). A site's number counts its element's sites in the structure's order.", "The gradient at Pd is what is left of large parts that cancel. In our repeats of gradients over 0.3 × 10²¹ V/m² that passed our other checks, our DFT code's and VASP's sizes differed by over a quarter at 3 of 36 sites of Pd and 12 of 55 of Pt.", "The gradient at Ni is less sure than the known error says. In our repeats of gradients over 0.3 × 10²¹ V/m² that passed our other checks, our DFT code's and VASP's sizes differed by over a quarter at 17 of 48 sites of Ni and 12 of 44 of Ir, against 4% of all others."], "caution": "Some of these results are doubtful; see the notes after them.", "structure": {"cell": {"a": 4.302, "c": 9.733}, "sites": [["La", "2d", "1/3", "2/3", 0.2385], ["Ni", "2d", "1/3", "2/3", 0.9595], ["Pd", "2d", "1/3", "2/3", 0.5679], ["Ga", "1a", 0, 0, 0], ["Ga", "1b", 0, 0, 0.5]], "relaxed_in": "r²SCAN", "starting_structure": "a calculated one from the Open Quantum Materials Database"}, "values": {"sites": {"La": {"Vzz_1e21_V_per_m2": -8.05, "asymmetry": 0.0, "isotope": "139La", "quadrupole_coupling_size_MHz": 40.1, "highest_NQR_line_MHz": 8.59}, "Ni": {"Vzz_1e21_V_per_m2": 6.61, "asymmetry": 0.0, "isotope": "61Ni", "quadrupole_coupling_size_MHz": 25.9, "highest_NQR_line_MHz": 12.9}, "Pd": {"Vzz_1e21_V_per_m2": 6.85, "asymmetry": 0.0, "isotope": "105Pd", "quadrupole_coupling_size_MHz": 109, "highest_NQR_line_MHz": 32.8}, "Ga1": {"Vzz_1e21_V_per_m2": 11.0, "asymmetry": 0.0, "Vzz_axis": "along c", "isotope": "69Ga", "quadrupole_coupling_size_MHz": 45.4, "highest_NQR_line_MHz": 22.7}, "Ga2": {"Vzz_1e21_V_per_m2": 8.7, "asymmetry": 0.0, "Vzz_axis": "along c", "isotope": "69Ga", "quadrupole_coupling_size_MHz": 36.0, "highest_NQR_line_MHz": 18.0}}}, "ground_state": {"method": "r²SCAN", "program": "our DFT code", "energy_above_hull_meV_per_atom": 43, "magnetic_order": "none"}, "notes_on_the_results": {"notes": ["By Löwdin's projections, Ga1's p orbital along the axis of Vzz holds 0.74 electrons, and the two across it 0.94 each on average; Ga2's p orbital along the axis of Vzz holds 0.69 electrons, and the two across it 0.81 each on average. These counts move charge from anions to cations, so they compare only between sites with like neighbours, and to about 0.03 electron. In our tests an imbalance of under 0.2 electron followed the gradient poorly.", "At La, Ni and Pd, a coarser mesh of k-points may change the gradient by up to a quarter, or by 0.04 × 10²¹ V/m² where it is small."]}, "run_times": {"this_property": ["Our DFT code, r²SCAN single point with electric field gradients, 2 runs (8 atoms): 7 s (1,575 k-points) and 12 s (3,087 k-points) on 16 vCPUs (AMD EPYC).", "Our DFT code, r²SCAN single point (8 atoms, 576 k-points): 48 s on 4 vCPUs (Intel Xeon).", "Together these used 8.3 vCPU-minutes."]}}